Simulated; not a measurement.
{"formula": "C14H24Si2", "space_group": "C2/m", "property": "refractive index and optical absorption", "method": {"name": "r²SCAN+rVV10 by independent particles, moved to HSE06's gap, without excitons, local fields, phonons or spin–orbit coupling", "program": "dft", "known_error": "In our tests on three crystals of molecules or rare-gas atoms the refractive index was 6 to 9% too high, partly because their relaxed cells are denser than the measured ones."}, "notes": ["The onsets rest on HSE06's gap, which is too narrow in such crystals, and leave out excitons, which lower a real edge and so take back much of that error, or reverse it. In our two tests, that gap lay 0.3 and 0.4 eV above the measured edge of absorption.", "Coordinates of k are in the reciprocal axes of the conventional cell.", "The remaining notes are on the crystal's structure and ground state.", "In a crystal of molecules, the gap in r²SCAN+rVV10 was typically 35 to 45% narrower than by G₀W₀ in our tests."], "values": {"refractive_index_at_long_wavelengths": 1.65, "electronic_permittivity": 2.74, "refractive_index_at_589_nm": 1.68, "refractive_index_at_589_nm_by_polarisation": {"nearly perpendicular to the bc plane": 1.67, "along b": 1.69, "at 8° from c": 1.69}, "birefringence_at_long_wavelengths": 0.02, "birefringence_at_589_nm": 0.023, "abbe_number": 33, "onset_of_direct_absorption_at_1_per_μm_eV": 5.68, "onset_above_band_gap_eV": 0.05, "onset_of_direct_absorption_at_10_per_μm_eV": 5.73, "direct_absorption_at_589_nm_per_μm": 0, "efficiency_of_an_ideal_solar_cell_0.5_μm_thick_by_direct_absorption_percent": 0.0}, "structure": {"cell": {"a": 13.772, "b": 10.44, "c": 5.53, "beta": 107.4}, "sites": [["Si", "4i", 0.1559, 0, 0.8725], ["C", "4g", 0, 0.3665, 0], ["C", "4i", 0.0377, 0, 0.9635], ["C", "4i", 0.2624, 0, 0.1739], ["C", "8j", 0.0449, 0.4333, 0.2234], ["C", "8j", 0.1582, 0.1482, 0.6852], ["H", "4g", 0, 0.2625, 0], ["H", "4i", 0.3361, 0, 0.1375], ["H", "8j", 0.0792, 0.3817, 0.3982], ["H", "8j", 0.1027, 0.1429, 0.4969], ["H", "8j", 0.1415, 0.2325, 0.7829], ["H", "8j", 0.2338, 0.1609, 0.6622], ["H", "8j", 0.2419, 0.4155, 0.7135]], "relaxed_in": "r²SCAN+rVV10", "starting_structure": "a measured one from the Crystallography Open Database"}, "ground_state": {"method": "r²SCAN+rVV10", "program": "dft", "energy_above_hull_meV_per_atom": 114, "magnetic_order": "none"}, "notes_on_the_results": {"notes": ["Every transition is moved up by 0.78 eV, which makes the least direct gap 5.68 eV, as in HSE06. The band gap in HSE06 is 5.63 eV, and without phonons nothing is absorbed between the two.", "The transition across r²SCAN+rVV10's least direct gap, at the zone-boundary point k = (0.5, 0.5, −0.5), is allowed: its Kane energy 2|p|²/m is 1.32 eV, as a mean over polarisations.", "Some polarisation reaches 1 per μm at 5.68 eV, and at 5.87 eV all of them do, a spread of 0.19 eV. The first polarisation lies nearly perpendicular to the ab plane and the last at 7° from a, 90° apart.", "Up to 13 eV, the mean ε₂, smoothed by 0.1 eV, has peaks of 5.7 at 6.2 eV, 0.73 at 7.8 eV, 2.7 at 10.3 eV and 3.5 at 12.5 eV.", "The remaining notes are on the crystal's structure and ground state.", "Its volume ends 8% smaller than in the measured structure from which it began. The calculation leaves out thermal and zero-point expansion."]}, "run_times": {"this_property": ["HSE06 single point with band energies (40 atoms, 18 k-points, bands at 7 k-points): 17 s on 16 vCPUs (AMD EPYC).", "r²SCAN+rVV10 single point with independent-particle optics (40 atoms, 45 k-points, 138 bands, k·p interpolation between the k-points): 21 s on 16 vCPUs (AMD EPYC).", "r²SCAN+rVV10 single point with independent-particle optics (40 atoms, 45 k-points, 1 k-point for the optics, 64 empty bands): 13 s on 16 vCPUs (AMD EPYC).", "Together these used 14 vCPU-minutes."]}}